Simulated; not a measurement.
{"formula": "Na2Li2NpO4", "space_group": "C2/m", "property": "orbital make-up of the electronic states", "method": {"name": "r²SCAN+U (U = 1 eV on Np), with Löwdin's projections of the states", "program": "dft", "known_error": "We haven't tested it with a U on an f shell, and without a U another choice of orbitals often changes a share by 10 to 60% of itself, and typically moves a centre by 0.1 eV, or by 0.3 for an early metal's d and 0.7 for a metal's p."}, "notes": ["The DFT code projects the states on free atoms' orbitals, made orthogonal by Löwdin's method, and our own script averages over energy, so counts and shares are approximate.", "A shell's centre is the mean energy of the middle 80% of its filled states, over all its element's atoms, and its marks are the means around their 10% and 90% points. Its count includes its share of the bonds, so a formally empty shell has one too.", "What a shell has below the lowest energy that is counted, as in the 2s bands of N, O and F, is left out, so its count can be short.", "Energies are from the valence-band top, and states are counted down to −12 eV. A shell may have gaps between its marks, so its centre is a mean and needn't be a level. Weight in a distant band can pull a mark far out, and the centre too.", "The U lowers the filled states of the shell that it acts on and raises the empty ones, so these figures depend on its size.", "In reality the 5f states of Np are much changed by spin–orbit coupling and by correlation, which are left out, so their figures are only a rough guide.", "The shares of the highest filled and the lowest empty state are means over any states that are degenerate with them. Those within 0.3 eV can differ, since a flatter band nearby can outweigh that state.", "The rest of the states lies in shells that aren't named, such as most elements' outer s, or in no orbital, as between the atoms. At the lowest empty state it is so large that the named shells are a poor description. Most metals' empty p shells aren't projected on, so their neighbours' counts and shares take in part of that weight.", "The d shell of Np is wide enough to take in part of the neighbours' states, so its weight in the filled states can be too high.", "The remaining notes are on the crystal's structure and ground state.", "The ground state's moments on neptunium are the spins alone, without the orbital moments that spin–orbit coupling brings. The real moments on neptunium, and their order, may be quite different, or they may vanish.", "With spin–orbit coupling a gap in r²SCAN+U is usually too narrow, so it needn't be nearer the real one than the gap without.", "r²SCAN+U can choose the wrong magnetic order, or give one to a crystal that really has none."], "caution": "The crystal's structure or ground state is in some doubt; see the notes after the results.", "values": {"filled_shells": {"Np 6d": {"electrons_per_atom": 1.6, "centre_eV": -3.9, "lower_mark_eV": -4.5, "upper_mark_eV": -2.7}, "Np 5f": {"electrons_per_atom": 3.8, "centre_eV": -0.88, "lower_mark_eV": -3.2, "upper_mark_eV": 0.0}, "O 2p": {"electrons_per_atom": 5.0, "centre_eV": -3.02, "lower_mark_eV": -4.2, "upper_mark_eV": -2.0}}, "shares_within_0.3_eV_of_the_valence_band_top_percent": {"Np 5f": 82, "O 2p": 16, "the rest": 1}, "shares_within_0.3_eV_of_the_conduction_band_bottom_percent": {"Np 5f": 79, "O 2p": 3, "Np 6d": 3, "the rest": 15}, "shares_of_the_highest_filled_state_percent": {"Np 5f": 79, "O 2p": 20, "the rest": 2}, "shares_of_the_lowest_empty_state_percent": {"O 2p": 3, "Np 6d": 1, "the rest": 96}}, "structure": {"cell": {"a": 11.121, "b": 3.416, "c": 7.978, "beta": 127.6}, "sites": [["Na", "4i", 0.1732, 0, 0.7783], ["Li", "4i", 0.3428, 0, 0.6126], ["Np", "2a", 0, 0, 0], ["O", "4i", 0.2208, 0, 0.3133], ["O", "4i", 0.4359, 0, 0.1242]], "relaxed_in": "r²SCAN+U (U = 1 eV on Np)", "starting_structure": "a calculated one from the Alexandria database"}, "ground_state": {"method": "r²SCAN+U", "program": "dft", "energy_above_hull_meV_per_atom": 35, "magnetic_order": "antiferromagnetic"}, "notes_on_the_results": {"notes": ["The remaining notes are on the crystal's structure and ground state.", "The electrons with a U may settle in several states, and this is the lowest that a search found in this cell."]}, "run_times": {"this_property": ["r²SCAN+U single point with density of states (18 atoms, 80 k-points, 810-point k-mesh for the density of states, spin-polarised): 60 s on 16 vCPUs (AMD EPYC)."]}}